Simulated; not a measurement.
{"formula": "Mg3As2", "space_group": "Ia-3", "property": "point defect", "of": {"defect": "Ge on As's site", "site": ["As", "8a", 0, 0, 0]}, "method": {"name": "HSE06 supercell at one k-point, with the atoms held where r²SCAN left them after a search in PBEsol, and corrected for its size", "program": "VASP 6.6.1, with our DFT code for the band gap and the permittivities, and pydefect 0.10.1 for the correction", "known_error": "Only two deep acceptors' levels were checked, which were 0.06 and 0.13 eV deeper than measured; it binds localised holes less deeply than our study in r²SCAN, by up to 2 eV in the widest gaps."}, "notes": ["Each charge's spin was chosen at a k-point that splits degenerate levels, and in PBEsol unless another came close there, so a higher one may be the true one. Only the nearest neighbours are listed, so longer bonds may be left out.", "The remaining notes are on the crystal's structure and ground state.", "The gap in r²SCAN is typically 20 to 30% too narrow, by our tests."], "caution": "Some of these results are doubtful; see the notes after them.", "structure": {"cell": {"a": 12.362}, "sites": [["Mg", "48e", 0.105, 0.1357, 0.6295], ["As", "8a", 0, 0, 0], ["As", "24d", 0.2722, 0, 0.25]], "relaxed_in": "r²SCAN", "starting_structure": "a calculated one from the Materials Project"}, "values": {"host_band_gap_eV": 2.05, "stable_charges": [1, 0, -1], "transition_levels": [{"charges": "+1/0", "above_valence_band_eV": 0.16, "below_conduction_band_eV": 1.89}, {"charges": "0/-1", "above_valence_band_eV": 0.74, "below_conduction_band_eV": 1.31}]}, "ground_state": {"method": "r²SCAN", "program": "our DFT code", "energy_above_hull_meV_per_atom": 0, "magnetic_order": "none"}, "notes_on_the_results": {"notes": ["Charges from +3 to −1 were calculated, in a supercell of 80 atoms whose images lie 12.4 Å apart. There, at one mean-value k-point, away from Γ, VASP relaxed 15 defect structures with PBEsol, and then, with r²SCAN, the best at each charge that the defect held. A relaxation stops, often at its first step in the second functional, once it is predicted to gain under 4 meV more in the first or 8 meV in the second, and that gain is counted. One that runs out of steps may have up to 50 meV left. The size correction (after Kumagai and Oba) uses a static permittivity of 11.7. Of two sites it is on the one that is lowest at a charge of −1, by 0.04 eV in PBEsol. Its other charges were started only there, and on another site its levels may differ.", "VASP then ran HSE06 on five of the defect's structures and on the perfect cell, with the atoms held. Those are the states that were stable in r²SCAN or might become so, and the hybrid hasn't tested any other charge. The valence-band top is the perfect cell's highest level, moved by r²SCAN's step from its k-point to the true top, and the gap of 2.1 eV is HSE06's by our DFT code.", "As the Fermi level rises through the gap, the defect's charge goes from +1 to 0, then −1. (+1/0) lies 0.16 eV above the valence-band top and 1.89 eV below the conduction-band bottom. (0/−1) lies 0.74 eV above the valence-band top and 1.31 eV below the conduction-band bottom.", "Counting from the valence-band top, the study from r²SCAN's energies, in the same gap, has (+1/0) unsettled at 0.24 eV; (0/−1) at 0.83 eV. That study's energy at a charge of 0 isn't plain r²SCAN's, whose self-interaction tends to spread a carrier. The trapped hole's energy is taken from its orbital, as calculated in the same structure without that carrier.", "At a charge of −1, it has 6 Mg at 2.61 Å, where As had 6 Mg at 2.66 Å. At a charge of 0, with one unpaired electron and 71% of the atoms' spin on one Ge, it has 6 Mg at 2.69 Å, where As had 6 Mg at 2.66 Å. At a charge of +1, with two unpaired electrons and 41% of the atoms' spin on one Ge, it has 6 Mg at 2.71 Å, where As had 6 Mg at 2.66 Å.", "With self-interaction taken out, the study in r²SCAN traps a hole 0.83 eV from the valence-band top, at a charge of 0. Methods can differ by half an eV or more on such a carrier, even on one structure."]}, "run_times": {"this_property": ["Our DFT code, r²SCAN single point (40 atoms, 3×3×3 k-mesh): 24 s on 4 vCPUs (Intel Xeon).", "Our DFT code, HSE06 single point (40 atoms, 2×2×2 k-mesh): 64 s on 32 vCPUs (Intel Xeon).", "Our DFT code, r²SCAN single point with band energies (40 atoms, 3×3×3 k-mesh, bands at 4 k-points): 10 s on 16 vCPUs (Intel Xeon).", "Our DFT code, r²SCAN DFPT Γ-point phonons, permittivity and Born charges with their ground state (40 atoms, 3×3×3 k-mesh, further k-points of its own for the field's response): 2.6 min on 16 vCPUs (AMD EPYC).", "pydefect, finite-size charge corrections, 27 runs: 2 to 4 s each on 4 vCPUs, summing to 69 s.", "Its runs, timed or not, include those on the perfect crystal, and the semilocal search for the defect's structures."]}}